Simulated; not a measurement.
{"formula": "TlHPO3", "space_group": "P2_1/c", "property": "spin–orbit splittings at the band edges", "method": {"name": "r²SCAN with spin–orbit coupling", "program": "dft", "known_error": "In our tests on 11 semiconductors with no atom heavier than tellurium, r²SCAN's split-off energies were typically 5% under the measured ones (in Carrier and Wei, arXiv:cond-mat/0403409), while its gaps are usually too narrow, and its spin splittings have had only one test against measurement (Sakano et al., arXiv:1205.3005)."}, "notes": ["The bands, and so the gap, were made self-consistent with spin–orbit coupling, with no atom moved.", "The crystal has an inversion, which with time reversal keeps every level twofold, so no band's spins are split.", "Coordinates of k are in the reciprocal axes of the conventional cell.", "The remaining notes are on the crystal's structure and ground state.", "The gap in r²SCAN is typically 20 to 30% too narrow, by our tests.", "With spin–orbit coupling a gap in r²SCAN is usually too narrow, so it needn't be nearer the real one than the gap without."], "values": {"r²SCAN_gap_without_the_coupling_eV": 3.78, "r²SCAN_gap_with_the_coupling_eV": 3.55, "valence_top_at": "near k = (0, 0.29, 0)", "conduction_bottom_at": "Γ", "valence_spin_splitting_meV": 0, "valence_spin_splitting_coefficient_α_eV_Å": 0, "conduction_spin_splitting_meV": 0, "conduction_spin_splitting_coefficient_α_eV_Å": 0}, "structure": {"cell": {"a": 5.602, "b": 8.443, "c": 7.788, "beta": 95.3}, "sites": [["Tl", "4e", 0.0299, 0.2428, 0.0932], ["H", "4e", 0.4506, 0.6466, 0.693], ["P", "4e", 0.4789, 0.5508, 0.127], ["O", "4e", 0.2184, 0.5407, 0.1604], ["O", "4e", 0.3578, 0.5553, 0.741], ["O", "4e", 0.4075, 0.2146, 0.3706]], "relaxed_in": "r²SCAN", "starting_structure": "a calculated one from the Materials Project"}, "ground_state": {"method": "r²SCAN", "program": "dft", "energy_above_hull_meV_per_atom": 39, "magnetic_order": "none"}, "notes_on_the_results": {"notes": ["Without the coupling, neither edge is a threefold level that lies clear of the other bands, so no split-off energy is given."]}, "run_times": {"this_property": ["r²SCAN+SOC single point with band energies (24 atoms, 24 k-points, with a search for the band edges over many further k-points): 18 s on 16 vCPUs (AMD EPYC)."]}}